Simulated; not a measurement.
{"formula": "RbKIn2Te4", "space_group": "I422", "property": "Bader charges", "method": {"name": "r²SCAN+rVV10, with Bader's analysis of the density", "program": "our DFT code", "known_error": "In our tests on over 100 crystals, our DFT code's and VASP's mean charges of an element differed by 0.01 e in the median, and by about 0.3 e at most, in perchlorates, where our DFT code's match a calculation with all the electrons."}, "notes": ["A Bader charge is not an oxidation state: in a salt it's usually smaller, and in an alloy it also counts how the atoms share the space.", "Our own script averages the atoms' charges, and gives any maximum of the density on a bond between two like atoms of a non-metal or metalloid to those atoms.", "The values leave out spin–orbit coupling.", "The remaining notes are on the crystal's structure and ground state.", "The gap in r²SCAN+rVV10 is typically 20 to 30% too narrow, by our tests.", "With spin–orbit coupling a gap in r²SCAN+rVV10 is usually too narrow, so it needn't be nearer the real one than the gap without."], "structure": {"cell": {"a": 8.717, "c": 7.362}, "sites": [["Rb", "2a", 0, 0, 0], ["K", "2b", 0, 0, 0.5], ["In", "4c", 0, 0.5, 0], ["Te", "8j", 0.1741, 0.6741, 0.25]], "relaxed_in": "r²SCAN+rVV10", "starting_structure": "a calculated one from the Open Quantum Materials Database"}, "values": {"mean_charges_e": {"Rb": 0.77, "K": 0.81, "In": 0.83, "Te": -0.81}, "mean_basin_volumes_Å3": {"Rb": 27.0, "K": 22.1, "In": 23.0, "Te": 46.1}}, "ground_state": {"method": "r²SCAN+rVV10", "program": "our DFT code", "energy_above_hull_meV_per_atom": 2, "magnetic_order": "none"}, "run_times": {"this_property": ["Our DFT code, r²SCAN+rVV10 single point with Bader charges (8 atoms, 144 k-points): 39 s on 4 vCPUs (Intel Xeon)."]}}